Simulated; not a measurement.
{"formula": "TiV3Ru4", "space_group": "Pmmm", "property": "magnetic ground state among collinear orders", "method": {"name": "r²SCAN", "program": "dft", "known_error": "On metals of V to Ni other than oxides and halides in our tests, it told rightly whether a magnet has a net moment or is an antiferromagnet in 82 of 96, made strong magnets' net moments 14% too large on average, and gave moments to 13 of 22 that have no magnetic order. Its competing phases and elements may have used any of our builds. Put on one zero, their energies agreed within 0.13 meV per atom in nine of ten, but about one magnetic run in fifty ended in another state."}, "notes": ["The moments are spins alone, and a site's is that within a sphere whose radius is about 0.4 of its atom's shortest bond.", "A label such as V1 counts that element's sites, in the structure's order.", "The polarisation is averaged over about 0.1 eV.", "Moments that are too large can reverse the polarisation's sign, as they do in iron.", "In our tests r²SCAN made most magnetic metals' net moments too large, a few by over half. A weak moment can be several times too large, and even a large one may not be real."], "caution": "Some of these results are doubtful; see the notes after them.", "values": {"magnetic_order": "ferromagnetic", "kind_of_order_is_decided_in_this_method": true, "net_moment_μB_per_formula_unit": 2.24, "magnetisation_T": 0.24, "site_moments_μB": {"Ti": 0.05, "V1": 0.86, "V2": 0.85, "Ru1": -0.13, "Ru2": -0.18, "Ru3": -0.14}, "spin_polarisation_at_fermi_level_percent": 70, "list_of_orders": [{"order": "parallel spins", "energy_meV_per_magnetic_atom": 0}, {"order": "spins opposed in none of the V1–V2 pairs at 2.98 Å, none of the V1–V1 pairs at 3.02 Å, none of the V2–V2 pairs at 4.18 Å and all at 4.34 Å", "energy_meV_per_magnetic_atom": 10.5}, {"order": "spins opposed in half of the V1–V2 pairs at 2.98 Å, none of the V1–V1 pairs at 3.02 Å, all of the V2–V2 pairs at 4.18 Å and none at 4.34 Å", "energy_meV_per_magnetic_atom": 31}, {"order": "spins opposed in all of the V1–V2 pairs at 2.98 Å, none of the V1–V1 pairs at 3.02 Å, none of the V2–V2 pairs at 4.18 Å and all at 4.34 Å (0.6 μB on V)", "energy_meV_per_magnetic_atom": 40}]}, "structure": {"cell": {"a": 3.014, "b": 4.256, "c": 8.526}, "sites": [["Ti", "1a", 0, 0, 0], ["V", "1c", 0, 0, 0.5], ["V", "2r", 0, 0.5, 0.2546], ["Ru", "1f", 0.5, 0.5, 0], ["Ru", "1h", 0.5, 0.5, 0.5], ["Ru", "2s", 0.5, 0, 0.2516]], "relaxed_in": "r²SCAN", "starting_structure": "a calculated one from the Alexandria database"}, "ground_state": {"method": "r²SCAN", "program": "dft", "energy_above_hull_meV_per_atom": 26}, "notes_on_the_results": {"notes": ["By their coarse meshes of k-points, the list's energies can be several meV off.", "This is the lowest state found from 16 collinear starts. The list's distances and energies, per V, are from rougher runs with fewer k-points, on the structure relaxed from parallel spins. With the two compared states relaxed and with the full k-points, the best other state lies 10.8 meV per V higher. The list leaves out further states, from +35 up."]}}